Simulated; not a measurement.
{"formula": "LaCuTe2", "space_group": "P2_1/c", "property": "refractive index and optical absorption", "method": {"name": "r²SCAN+rVV10 by independent particles, moved to HSE06's gap, without excitons, local fields, phonons or spin–orbit coupling", "program": "dft", "known_error": "In our tests on 54 crystals with direct gaps over 1.2 eV, it missed the refractive index measured below the gap by 3% on average, while Abbe numbers were about a quarter too high, and absorption near the edge was often only half the measured."}, "notes": ["If p, d or f levels of Te form a band edge, spin–orbit coupling mixes them, which can shrink the spread between polarisations. r²SCAN+rVV10 misplaces the f levels of La, so the transitions from or to them are unreliable.", "The onsets share the error of HSE06's gap. In our tests on 80 compounds of Cu or Ag, HSE06 missed the measured gap by 0.35 eV on average, and was usually too narrow.", "The remaining notes are on the crystal's structure and ground state.", "r²SCAN+rVV10 puts Cu's and Ag's filled d levels too high, so such a compound's gap is typically 0.6 to 1.1 eV too narrow, and can close.", "With spin–orbit coupling a gap in r²SCAN+rVV10 is usually too narrow, so it needn't be nearer the real one than the gap without."], "caution": "Some of these results are doubtful; see the notes after them.", "values": {"refractive_index_at_long_wavelengths": 3.32, "electronic_permittivity": 11.0, "refractive_index_at_589_nm": 4.06, "refractive_index_at_589_nm_by_polarisation": {"along b": 4.0, "perpendicular to the bc plane": 3.91, "along c": 4.31}, "birefringence_at_long_wavelengths": 0.18, "birefringence_at_589_nm": 0.405, "abbe_number": null, "onset_of_direct_absorption_at_1_per_μm_eV": 1.29, "onset_above_band_gap_eV": 0.08, "onset_of_direct_absorption_at_10_per_μm_eV": 2.04, "direct_absorption_at_589_nm_per_μm": 12, "efficiency_of_an_ideal_solar_cell_0.5_μm_thick_by_direct_absorption_percent": 29.9}, "structure": {"cell": {"a": 7.184, "b": 8.088, "c": 7.677, "beta": 95.73}, "sites": [["La", "4e", 0.1916, 0.0487, 0.3021], ["Cu", "4e", 0.443, 0.6519, 0.4516], ["Te", "4e", 0.0934, 0.7192, 0.4971], ["Te", "4e", 0.399, 0.11, 0.724]], "relaxed_in": "r²SCAN+rVV10", "starting_structure": "a calculated one from the Alexandria database"}, "ground_state": {"method": "r²SCAN+rVV10", "program": "dft", "energy_above_hull_meV_per_atom": 45, "magnetic_order": "none"}, "notes_on_the_results": {"notes": ["Every transition is moved up by 0.36 eV, which makes the least direct gap 1.21 eV, as in HSE06. That is also its band gap.", "The transition across r²SCAN+rVV10's least direct gap, at Γ, is allowed: its Kane energy 2|p|²/m is 1.03 eV, as a mean over polarisations.", "Some polarisation reaches 1 per μm at 1.22 eV, and at 1.78 eV all of them do, a spread of 0.56 eV. The first polarisation lies at 36° from c and the last at 34° from a, 86° apart.", "Up to 8 eV, the mean ε₂, smoothed by 0.1 eV, has a peak of 15 at 3.0 eV.", "Light of 589 nm lies above the direct gap, so the index there is the real part of a complex one, which we haven't tested and which can change fast with the wavelength. The mean index rises by 0.3704 from 656 to 486 nm, for an Abbe number of 8.3, which doesn't count, since the crystal absorbs at or near those wavelengths.", "Sunlight (AM1.5G) offers 39.7 mA/cm² above the band gap of 1.21 eV, of which a film 500 nm thick on a mirror, with no reflection at its front, absorbs 35.8. With only the radiative loss of a perfect absorber with that gap, a film's efficiency would be 29.9%.", "Spin–orbit coupling, which is left out, narrows the least direct gap by 0.26 eV, and may move the onsets by as much.", "The remaining notes are on the crystal's structure and ground state.", "Learned potentials relaxed some other structures of this formula and put them higher, and DFT didn't calculate them, so one may still be lower."]}, "run_times": {"this_property": ["HSE06 single point with band energies (16 atoms, 40 k-points, bands at 3 k-points): 38 s on 32 vCPUs (AMD EPYC).", "HSE06 single point (16 atoms, 40 k-points): 36 s on 32 vCPUs (AMD EPYC).", "r²SCAN+rVV10 single point with independent-particle optics (16 atoms, 90 k-points, 251 bands, k·p interpolation between the k-points): 77 s on 16 vCPUs (AMD EPYC).", "r²SCAN+rVV10 single point with independent-particle optics (16 atoms, 90 k-points, 1 k-point for the optics, 73 empty bands): 38 s on 16 vCPUs (AMD EPYC).", "Together these used 70 vCPU-minutes."]}}